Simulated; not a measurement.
{"formula": "Ba3AlF9", "space_group": "Pnma", "property": "doping limits", "method": {"name": "r²SCAN supercells of the charged native defects, at one k-point, corrected for their size, and set against HSE06's band edges", "program": "VASP 6.6.1, with our DFT code for the band edges and the permittivity, and pydefect 0.10.1 for the correction", "known_error": "Where two crystals' limits differed by 0.75 eV or more, the one with the lower value had reached the higher measured carrier density in 26 of 26 p-type pairs, mostly against three oxides, and 36 of 47 n-type ones, and in wide gaps the limits can be too hopeful by 0.7 eV or more."}, "notes": ["The limits are from vacancies of Ba, Al and F; the vacancy of a whole AlF₆ ion; interstitial Ba, Al and F; the antisites F on Ba, F on Al, Ba on F, Al on F and Al on Ba. Of the sites of F, only three were calculated. Net charges are in brackets, with any spin. With its electrons paired, each is taken at its usual charges, or, if it has none, at growing charges of both signs, up to one that is too great for it, and beyond 4 only as far as its ions' full charges lead. Unpaired electrons are tried where one of those states has a level for them. A listed state needn't be the defect's stable one anywhere in the gap, and at a high charge may include carriers that the host traps beside it. No molecular ion was calculated as an interstitial. The supercell has 104 atoms, and its images lie 11.1 Å apart. There, at one mean-value k-point, away from Γ, VASP relaxed 116 defect structures with PBEsol, and then, with r²SCAN, each defect's best at each charge that it held. A relaxation stops, often at its first step in the second functional, once it is predicted to gain under 4 meV more in the first or 8 meV in the second, and that gain is counted. One that runs out of steps may have up to 50 meV left. The size correction (after Kumagai and Oba) uses a static permittivity of 8 to 55 by axis.", "A limit is the Fermi level at which the first of these native defects costs nothing, and says nothing of whether a dopant dissolves or is shallow. The growth may be as rich in F as the element is at 0 K, and isn't limited by the hot gas.", "The remaining notes are on the crystal's structure and ground state.", "The gap of a halide in r²SCAN is typically 25 to 35% too narrow, by our tests."], "caution": "Some of these results are doubtful; see the notes after them.", "structure": {"cell": {"a": 10.072, "b": 5.543, "c": 14.835}, "sites": [["Ba", "4c", 0.053, 0.25, 0.1015], ["Ba", "4c", 0.1699, 0.25, 0.5429], ["Ba", "4c", 0.2653, 0.25, 0.8202], ["Al", "4c", 0.4788, 0.25, 0.1682], ["F", "4c", 0.1381, 0.25, 0.275], ["F", "4c", 0.3281, 0.25, 0.1011], ["F", "4c", 0.3601, 0.25, 0.6523], ["F", "8d", 0.0458, 0.0179, 0.4071], ["F", "8d", 0.0812, 0.5192, 0.7413], ["F", "8d", 0.1491, 0.0032, 0.9567]], "relaxed_in": "r²SCAN", "starting_structure": "a measured one from the Crystallography Open Database"}, "values": {"host_band_gap_eV": 8.95, "p_type_limit_above_valence_band_eV": 0.38, "n_type_limit_below_conduction_band_eV": null, "growth_for_these_limits": "the best for each doping", "are_only_lower_bounds": true}, "ground_state": {"method": "r²SCAN", "program": "our DFT code", "energy_above_hull_meV_per_atom": 8, "magnetic_order": "none"}, "notes_on_the_results": {"notes": ["Aligned by the mean electrostatic potential, HSE06's valence-band top lies 1.06 eV below r²SCAN's, and its conduction-band bottom 0.29 eV above r²SCAN's, whose gap is 7.61 eV with the supercell's settings. The chemical potentials are bounded by the crystal's competing phases, calculated in our DFT code with r²SCAN at 0 K. Any lower form of its own formula is ignored. These energies put the crystal 8 meV per atom above its competing phases of other formulas, which is within the functional's error, so it is taken as level with them, which narrows the chemical potentials' range or fixes them.", "p-type limit: 0.38 eV, counted from the valence-band top into the gap. With the Fermi level there, interstitial F (+) and the F vacancy (+) cost nothing. This is with chemical potentials, counted from the elements at 0 K, of −11.96 eV for Ba, −15.19 eV for Al and −0.30 eV for F, in equilibrium with solid BaF₂ from the Materials Project and solid Ba₃Al₂F₁₂ from the Materials Project.", "In that growth, with the Fermi level at the valence-band top, the formation energies, in the order in which the donors would pin it, are −0.38 eV for interstitial F (+), −0.38 eV for the F vacancy (+), −1.22 eV for Al on F (4+), 0.15 eV for the AlF₆ vacancy (3+), 0.61 eV for Ba on F (3+), 0.75 eV for interstitial Al (3+), 1.52 eV for interstitial Ba (2+), 0.85 eV for Al on Ba (+), 5.45 eV for Al on F (3+, spin 1/2), 5.73 eV for the AlF₆ vacancy (2+, spin 1/2), 7.29 eV for Ba on F (2+, spin 1/2), 7.91 eV for interstitial Al (2+, spin 1/2), 10.74 eV for Al on F (2+), 8.82 eV for interstitial Ba (+, spin 1/2), 14.64 eV for Ba on F (+) and 17.77 eV for Al on F (+, spin 1/2). Interstitial F (+) has 2 F at 1.69 to 1.75 Å.", "n-type limit: not settled, since a calculation gave no energy for the F vacancy (−) and the atoms didn't settle around one form of F on Ba (3−), which might pin first. The structures that did settle put it at 1.83 eV or more, counted from the conduction-band bottom into the gap. With the Fermi level at that value, the Ba vacancy (2−) costs nothing. This is with chemical potentials, counted from the elements at 0 K, of −1.83 eV for Ba, 0.00 eV for Al and −5.36 eV for F, in equilibrium with elemental Al, solid BaF₂ from the Materials Project and solid Ba₃Al₂F₁₂ from the Materials Project.", "In that growth, with the Fermi level at the conduction-band bottom, the formation energies, in the order in which the acceptors would pin it, are −3.66 eV for the Ba vacancy (2−), −4.59 eV for F on Ba (3−), −4.50 eV for the Al vacancy (3−), −1.24 eV for interstitial F (−), 0.31 eV for Al on F (4−), 0.71 eV for Al on F (3−, spin 1/2), 1.32 eV for F on Al (3−, spin 1/2), 1.41 eV for Al on F (2−, spin 1), 1.67 eV for F on Ba (2−, spin 1/2), 5.50 eV for Ba on F (4−, spin 3/2), 5.91 eV for Ba on F (3−, spin 1), 2.65 eV for Al on F (−, spin 1/2), 5.60 eV for Ba on F (2−, spin 3/2), 7.98 eV for F on Al (2−), 6.29 eV for Ba on F (−, spin 1), 9.06 eV for F on Ba (−) and 15.47 eV for F on Al (−, spin 1/2). Where a defect costs more at a greater charge, by these energies it never takes that charge with the Fermi level in the gap. For the Al vacancy (2−), F on Al (4−), a lower form of Ba on F (3−, spin 1) and a lower form of Al on F (4−) there is only a rough estimate from PBEsol, by which each would pin the Fermi level later. Around the Ba vacancy (2−), its 9 nearest F (at first 2.51 to 2.90 Å away) move by up to 0.3 Å outwards.", "HSE06 often falls short in a gap this wide. DD-RSH-CAM, a hybrid whose exact exchange follows the crystal's screening in r²SCAN, puts the band edges 12.7 eV apart, by our DFT code and without spin–orbit coupling. With its edges in place of HSE06's, the same defects would give a p-type limit of 3.19 eV. That can't be trusted across so large a difference, but the limits from HSE06 are probably too hopeful.", "F on Ba (+), F on Al (2+), F on Al (+) and the Ba vacancy (−) are left out, since each doesn't hold that charge here, and takes electrons from the valence band or from distant atoms. Whether a defect holds a charge was tested only in PBEsol or r²SCAN, so a state that is left out might be held with the Fermi level between r²SCAN's band edge and HSE06's. The p-type limit lies beyond r²SCAN's own band edge, so such a state could pin the Fermi level sooner. One of the runs for each of F on Al (2+), Al on F (4+) and F on Ba (−) gave no usable energy, so a cheaper form may have been missed.", "A self-trapped hole in the perfect crystal, which isn't counted here, costs nothing with the Fermi level 1.40 eV above the valence-band top, so by this method it pins the Fermi level there first."]}, "run_times": {"this_property": ["Our DFT code, r²SCAN single point (52 atoms, 12 k-points): 26 s on 4 vCPUs (AMD EPYC).", "Our DFT code, HSE06 single point (52 atoms, 8 k-points): 2.5 min on 32 vCPUs (AMD EPYC).", "Our DFT code, r²SCAN single point with band energies (52 atoms, 30 k-points, bands at 4 k-points): 21 s on 16 vCPUs (AMD EPYC).", "Our DFT code, r²SCAN DFPT Γ-point phonons, permittivity and Born charges with their ground state (52 atoms, 12 k-points, further k-points of its own for the field's response): 3.6 min on 16 vCPUs (AMD EPYC).", "pydefect, finite-size charge corrections, 148 runs: 2 to 5 s each on 4 vCPUs, summing to 8.1 min.", "Our DFT code, r²SCAN DFPT permittivity and Born charges with their ground state (52 atoms, 12 k-points, further k-points of its own for the field's response): 57 s on 16 vCPUs (AMD EPYC).", "Our DFT code, RPA@r²SCAN dielectric matrix at one q-point with its ground state (52 atoms, 2 k-points, 3,455 empty bands, 100 eV screening cutoff): 3.3 min on 16 vCPUs (AMD EPYC).", "Our DFT code, DD-RSH-CAM single point (52 atoms, 8 k-points): 2.6 min on 32 vCPUs (Intel Xeon).", "Its runs, timed or not, include those on the perfect crystal, and any on an element, but not those behind its hull of competing phases."]}}